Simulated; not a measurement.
{"formula": "AgCuHgSiSe4", "space_group": "I-4", "property": "lattice thermal conductivity", "of": {"temperature_K": 300}, "method": {"name": "the phonons' Boltzmann equation with three-phonon, four-phonon and isotope scattering, and wave-like tunnelling between branches, on forces from r²SCAN", "program": "The DFT code, phono3py 4.13 and FourPhonon 1.3, with our own scripts for the force constants", "known_error": "In our test of r²SCAN near 300 K on 7 crystals with such strongly damped phonons, it was typically a factor of 1.4 from the measured value, and mostly too low."}, "notes": ["Ag and Cu are ordered here on sites with like surroundings, over which a real sample may mix them at random. The conductivity is the ordered model's. Scattering by disorder is left out, so the disordered alloy's may be several times lower, above all where it mixes unlike masses.", "The conductivity is a mean over directions, for the perfect lattice as it is at 0 K, whether or not that survives to this temperature.", "The force constants were fitted to the forces in 178 randomly displaced supercells, without the long-range forces of Born charges, for which the crystal's gap in r²SCAN is too narrow.", "The strongest bonds set the cubic forces' share, which says little of a loosely held atom.", "The carriers' medians are weighted by the heat that each mode carries, and that of the free path needn't be the product of the other two. These medians follow whichever modes still carry the heat, so more scattering can raise them.", "Branches are counted from the lowest at each wavevector.", "The phonons' mesh has 1,210 wavevectors, and a listed mode's share of the heat is that of all its equivalent wavevectors together. The modes nearest Γ also stand for the longer waves that the mesh misses, so their shares, and those of the lowest frequencies, depend on the mesh. The four-phonon rates are sampled at random, so the lifetime and share of a mode that is scattered mostly that way can be far off.", "Tunnelling between branches is in the conductivity, and is left out of the shares of the heat and of the medians.", "The grains' walls are taken to scatter every phonon. The values by axis within one grain have the bulk crystal's tunnelling.", "Wavevectors q are in the reciprocal axes of the conventional cell.", "The values leave out spin–orbit coupling.", "The remaining notes are on the crystal's structure and ground state.", "r²SCAN puts Cu's and Ag's filled d levels too high, so such a compound's gap is typically 0.6 to 1.1 eV too narrow, and can close."], "caution": "Some of these results are doubtful; see the notes after them.", "structure": {"cell": {"a": 5.864, "c": 11.209}, "sites": [["Ag", "2a", 0, 0, 0], ["Cu", "2b", 0, 0, 0.5], ["Hg", "2c", 0, 0.5, 0.25], ["Si", "2d", 0, 0.5, 0.75], ["Se", "8g", 0.2034, 0.2641, 0.6251]], "relaxed_in": "r²SCAN", "starting_structure": "a calculated one from the Open Quantum Materials Database"}, "values": {"conductivity_W_per_m_K": 0.63, "conductivity_by_axis_W_per_m_K": {"a": 0.67, "b": 0.67, "c": 0.56}, "isotopically_pure_conductivity_W_per_m_K": 0.64, "conductivity_in_100_nm_grains_W_per_m_K": 0.51, "conductivity_by_axis_within_one_100_nm_grain_W_per_m_K": {"a": 0.55, "b": 0.55, "c": 0.42}, "frequency_below_which_heat_is_carried_in_100_nm_grains_cm-1": {"50%": 28, "90%": 90}, "percent_of_heat_by_the_lowest_three_branches_in_100_nm_grains": 57, "lattice_thermal_diffusivity_mm2_per_s": 0.39, "isochoric_heat_capacity_MJ_per_m3_K": 1.62, "heat_carriers": {"median_free_path_nm": 20, "median_speed_km_per_s": 1.4, "median_lifetime_ps": 12, "percent_of_heat_capacity_that_carries_half_the_heat": 0.47}, "frequency_below_which_heat_is_carried_cm-1": {"50%": 20, "90%": 72}, "percent_of_heat_by_frequency_cm-1": {"0 to 10": 3, "10 to 20": 46, "20 to 30": 15, "30 to 40": 11, "40 to 50": 7, "50 to 60": 6, "60 to 70": 2, "70 to 80": 2, "80 to 90": 1, "90 to 100": 3, "over 100": 5}, "percent_of_heat_by_branch": {"1": 32, "2": 25, "3": 10, "4": 4, "5": 9, "6": 7, "7 to 24": 14}, "modes_that_carry_the_most_heat": [{"branch": 1, "at": "q = (1/11, 0, 1/5)", "equivalent_wavevectors": 8, "frequency_cm-1": 10, "speed_km_per_s": 1.3, "lifetime_ps": 83, "percent_of_heat": 5.9}, {"branch": 2, "at": "q = (1/11, 0, 0)", "equivalent_wavevectors": 4, "frequency_cm-1": 10, "speed_km_per_s": 2.0, "lifetime_ps": 51, "percent_of_heat": 4.7}, {"branch": 2, "at": "q = (1/11, 0, 1/5)", "equivalent_wavevectors": 8, "frequency_cm-1": 15, "speed_km_per_s": 1.7, "lifetime_ps": 26, "percent_of_heat": 3.4}, {"branch": 1, "at": "q = (1/11, 1/11, 0)", "equivalent_wavevectors": 4, "frequency_cm-1": 10, "speed_km_per_s": 1.4, "lifetime_ps": 82, "percent_of_heat": 3.3}, {"branch": 2, "at": "q = (1/11, 1/11, 1/5)", "equivalent_wavevectors": 8, "frequency_cm-1": 15, "speed_km_per_s": 1.5, "lifetime_ps": 38, "percent_of_heat": 3.1}, {"branch": 1, "at": "q = (1/11, 0, 0)", "equivalent_wavevectors": 4, "frequency_cm-1": 10, "speed_km_per_s": 1.8, "lifetime_ps": 41, "percent_of_heat": 3.1}, {"branch": 3, "at": "q = (1/11, 0, 0)", "equivalent_wavevectors": 4, "frequency_cm-1": 18, "speed_km_per_s": 3.4, "lifetime_ps": 10, "percent_of_heat": 2.8}, {"branch": 3, "at": "q = (0, 0, 1/5)", "equivalent_wavevectors": 2, "frequency_cm-1": 19, "speed_km_per_s": 2.9, "lifetime_ps": 23, "percent_of_heat": 2.8}], "heat_capacity_weighted_anharmonic_linewidth_percent_of_frequency": 5.3, "cubic_forces_at_classical_thermal_displacements_percent_of_harmonic": 23, "four_phonon_percent_of_heat_carrying_phonons_scattering": 32, "tunnelling_percent_of_conductivity": 17}, "ground_state": {"method": "r²SCAN", "program": "dft", "energy_above_hull_meV_per_atom": 8, "magnetic_order": "none"}, "notes_on_the_results": {"notes": ["The conductivity would be 57% higher without four-phonon scattering, and unchanged in the relaxation-time approximation.", "Our own correction for the longest sound waves, which phono3py's mesh samples poorly, gives 13% of the conductivity.", "Tunnelling isn't calculated again for the mean values without four-phonon scattering, with one isotope of each element and in grains, but is held at 0.11 W/(m K).", "By the fitted force constants, the lowest optical mode at Γ is 25 cm⁻¹, moving the atoms mostly perpendicular to c, with 44% of its kinetic energy on Hg, 25% on Ag and 24% on Se; and the lowest mode of the waves that double the cell, at the zone-boundary point q = (0, 0, 1), is 25 cm⁻¹, moving the atoms mostly perpendicular to c, with 69% of its kinetic energy on Hg, 20% on Se and 11% on Ag. Under 40 cm⁻¹ the fit can be off by tens of cm⁻¹, and can hide a weak instability.", "At 300 K its phonons are strongly damped. Heat then also shifts their frequencies, which is left out, and can change the value by a third or more.", "A separate calculation of its harmonic spectrum, by frozen waves, found no imaginary mode at its own wavevectors."]}, "run_times": {"this_property": ["Drawing of randomly displaced supercells: 1 s on 4 vCPUs (AMD EPYC).", "r²SCAN single point, 182 runs: from 18 s (24 atoms, 36 k-points) to 77 s (40 atoms, 60 k-points) on 16 vCPUs (AMD EPYC), summing to 96 min.", "phono3py and FourPhonon, phonon Boltzmann transport with three-phonon scattering and randomly sampled four-phonon processes, after a fit of force constants to given forces (8 atoms, 1,210 three-phonon q-points): 3.1 min on 16 vCPUs (AMD EPYC).", "Together these used 26 vCPU-hours."]}}